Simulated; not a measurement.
{"material": "amorphous Si₅₄Hf₂₅Nb₁₃Ga₈ oxide", "family": "optical oxide films and glasses", "design": {"base": "Si", "second": "Nb", "second_percent": 13, "third": "Ga", "third_percent": 8, "fourth": "Hf", "fourth_percent": 25}, "nominal_atomic_percent": {"Ga": 2.64, "Hf": 8.26, "Nb": 4.3, "O": 66.94, "Si": 17.85}, "method": "One cell of this glass, which learned potentials quenched from the melt and DFT then relaxed. One cell's values scatter about the glass's. Springs kept the hot anions from pairing. So fast a quench leaves more disorder than a real glass has, and the composition may really crystallise or unmix. VASP then calculated the cells in r²SCAN+rVV10 at one k-point, without spin. A cell counts as relaxed if no force is over 0.15 eV/Å. A learned potential proposes how the ions follow a strain or a field, and directions in which it slides are pinned. That can leave one cell's modulus a fifth too high. The moduli are Voigt's averages, an upper bound. Neighbours are counted within 1.32 times the cation's usual distance to its three nearest anions, and their means are over the cations. The mean bond length averages each kind of bond's median. The formation energy is from the elements' crystals and molecules, whose runs had their own cutoff and k-meshes, with no correction. The electrons' responses are plain r²SCAN's. The spectrum is of independent electrons on a finer mesh, with the empty bands raised by HSE06's shift. Tauc's line is fitted where α is 30,000 to 200,000 per cm, and no gap is given where it ends well below the cells' lowest transitions. The index is at 633 nm, from ε∞ in a finite field, with that spectrum's dispersion.", "check_against_measurements": {"summary": "Against measurements on dense films and bulk glasses of oxides and oxynitrides, this method's mean error, and its root-mean-square error in a change, were: density 1% low and 5% (45 cases); Young's modulus 18% low and 21% (29 cases); index 1% high and 3% (34 cases); dielectric constant κ 3% low and 37% (76 cases); Tauc gap 13% low and 23% (31 cases, and 1 with no value). Over amorphous materials of all sorts, they were 1% high and 2% for 50 bond lengths, and 1% high and 13% for 53 coordination numbers. No formation energy or thermal conductivity was compared.", "properties": {"density": {"bar": "met", "least_change_taken_as_resolved": "12%"}, "Young's modulus": {"bar": "missed, with an error in a change of 21% (23% among films), against a bar of 11% and 64% for predicting no change", "least_change_taken_as_resolved": "26%"}, "refractive index": {"bar": "missed, with an error in a change of 4.1% among films, against a bar of 3.5% and 19% for predicting no change", "least_change_taken_as_resolved": "7%"}, "dielectric constant κ": {"bar": "missed, with an error in a change of 37% (45% among films), against a bar of 15% and 90% for predicting no change", "least_change_taken_as_resolved": "57%"}, "Tauc gap": {"bar": "missed, with an error in a change of 23%, against a bar of 9% and 39% for predicting no change", "least_change_taken_as_resolved": "26%"}, "mean bond length": {"bar": "missed, with an error in a change of 2.7% among films, against a bar of 2% and 22% for predicting no change", "least_change_taken_as_resolved": "4%"}, "mean coordination number": {"bar": "missed, with an error in a change of 13% (15% among films), against a bar of 10% and 69% for predicting no change", "least_change_taken_as_resolved": "17%"}}}, "atoms_in_the_cell": {"Ga": 2, "Hf": 8, "Nb": 4, "O": 65, "Si": 18}, "density_g_per_cm3": 4.305, "youngs_modulus_gpa": 82.588, "mean_coordination": 4.688, "mean_bond_length_angstrom": 1.819, "formation_energy_ev_per_atom": -3.051, "bulk_modulus_gpa": 62.8, "shear_modulus_gpa": 32.24, "failures": [], "structure_from_the_learned_potential": {"cubic_cell_side_angstrom": 11.102, "positions_angstrom": {"Ga": [[3.796, 0.129, 10.765], [1.524, 2.391, 2.534]], "Hf": [[4.008, 3.304, 4.409], [1.029, 5.284, 2.587], [9.143, 5.524, 8.873], [10.983, 3.084, 7.599], [7.626, 1.238, 0.463], [0.408, 8.253, 3.75], [0.497, 0.088, 9.69], [2.04, 2.731, 10.437]], "Nb": [[8.415, 10.403, 3.425], [1.537, 8.797, 6.993], [0.143, 5.993, 6.282], [2.832, 1.08, 7.013]], "O": [[4.214, 2.912, 2.449], [8.425, 0.58, 4.801], [10.36, 4.486, 2.344], [8.988, 2.585, 0.954], [9.658, 10.791, 9.855], [9.646, 9.103, 3.672], [7.464, 1.872, 6.976], [2.046, 3.853, 3.632], [0.993, 9.599, 2.477], [6.544, 5.902, 5.855], [4.859, 6.548, 7.683], [8.537, 10.56, 7.078], [7.883, 8.202, 6.091], [10.998, 5.099, 8.214], [2.519, 0.72, 9.357], [8.371, 6.913, 1.609], [2.387, 6.885, 3.125], [0.278, 6.227, 4.366], [10.05, 1.579, 6.733], [3.493, 1.694, 5.396], [9.65, 8.504, 0.034], [6.56, 2.188, 2.049], [6.21, 9.396, 7.608], [3.465, 3.631, 9.47], [7.395, 9.937, 10.595], [9.22, 6.086, 6.667], [3.475, 9.035, 7.564], [1.806, 2.57, 7.433], [0.264, 4.203, 5.925], [0.839, 0.338, 0.476], [1.683, 10.854, 6.569], [6.028, 3.434, 8.565], [8.38, 6.433, 4.166], [8.801, 3.583, 8.466], [6.011, 3.209, 4.423], [5.561, 3.189, 0.04], [7.006, 4.783, 2.514], [2.153, 8.685, 4.887], [0.804, 9.427, 8.581], [5.984, 7.81, 9.834], [7.299, 6.059, 8.57], [4.318, 7.208, 5.172], [11.051, 7.034, 1.81], [6.15, 7.168, 2.896], [8.559, 2.977, 3.529], [3.434, 1.822, 0.4], [5.502, 0.68, 0.6], [4.185, 8.873, 3.228], [8.58, 8.578, 8.684], [2.313, 0.784, 2.633], [1.65, 6.835, 7.092], [8.575, 11.056, 1.746], [1.53, 3.71, 1.018], [4.121, 4.737, 5.781], [0.268, 2.135, 9.46], [5.569, 8.96, 1.046], [5.177, 5.456, 10.044], [11.072, 8.311, 5.937], [9.738, 5.974, 10.686], [10.873, 1.961, 2.788], [6.689, 9.678, 3.36], [2.958, 10.048, 0.733], [7.556, 1.583, 9.633], [4.857, 10.021, 9.72], [4.546, 0.35, 7.584]], "Si": [[5.963, 9.161, 10.636], [7.428, 2.611, 8.421], [9.721, 2.992, 2.362], [7.969, 6.628, 5.714], [4.936, 6.063, 6.133], [8.882, 9.422, 10.067], [3.3, 7.836, 4.095], [1.798, 10.713, 1.649], [7.502, 6.278, 2.799], [9.764, 7.053, 0.797], [8.632, 0.915, 6.384], [5.812, 6.464, 8.982], [4.955, 2.185, 1.21], [7.015, 3.301, 3.198], [4.737, 9.914, 8.009], [7.796, 9.18, 7.363], [5.031, 3.878, 9.789], [5.642, 8.669, 2.62]]}}, "structure_relaxed_by_dft": {"cubic_cell_side_angstrom": 11.036, "positions_angstrom": {"Ga": [[3.747, 0.112, 10.749], [1.543, 2.406, 2.409]], "Hf": [[3.942, 3.28, 4.381], [1.057, 5.279, 2.491], [9.125, 5.502, 8.811], [10.908, 3.049, 7.607], [7.547, 1.268, 0.416], [0.354, 8.179, 3.77], [0.472, 0.06, 9.647], [2.073, 2.76, 10.221]], "Nb": [[8.383, 10.382, 3.33], [1.497, 8.724, 6.994], [0.185, 5.898, 6.235], [2.781, 1.098, 7.044]], "O": [[4.175, 2.925, 2.41], [8.458, 0.621, 4.697], [10.299, 4.519, 2.266], [8.877, 2.646, 0.891], [9.564, 10.761, 9.759], [9.532, 9.016, 3.625], [7.472, 1.883, 6.85], [2.03, 3.855, 3.562], [0.979, 9.551, 2.563], [6.481, 5.811, 5.831], [4.805, 6.446, 7.698], [8.49, 10.478, 6.961], [7.822, 8.1, 6.058], [10.981, 5.061, 8.192], [2.494, 0.705, 9.324], [8.283, 6.861, 1.589], [2.386, 6.861, 3.109], [0.309, 6.141, 4.339], [10.058, 1.525, 6.695], [3.328, 1.716, 5.388], [9.57, 8.501, 0.073], [6.514, 2.129, 2.077], [6.164, 9.356, 7.54], [3.568, 3.676, 9.388], [7.322, 9.903, 10.555], [9.188, 5.983, 6.617], [3.439, 8.992, 7.513], [1.858, 2.628, 7.637], [0.319, 4.099, 5.904], [0.758, 0.224, 0.5], [1.585, 10.829, 6.653], [6.066, 3.45, 8.464], [8.333, 6.334, 4.142], [8.797, 3.546, 8.409], [5.948, 3.146, 4.431], [5.657, 3.05, 0.003], [6.875, 4.751, 2.505], [2.106, 8.639, 4.912], [0.771, 9.292, 8.606], [5.964, 7.788, 9.754], [7.297, 6.057, 8.466], [4.274, 7.17, 5.19], [10.975, 7.04, 1.826], [6.102, 7.162, 2.946], [8.52, 3.012, 3.487], [3.42, 1.858, 0.344], [5.435, 0.612, 0.655], [4.144, 8.879, 3.274], [8.522, 8.534, 8.638], [2.322, 0.793, 2.576], [1.675, 6.77, 7.051], [8.575, 0.001, 1.652], [1.557, 3.741, 0.906], [4.04, 4.691, 5.764], [0.218, 2.103, 9.452], [5.48, 8.856, 1.042], [5.328, 5.404, 10.09], [10.956, 8.217, 5.953], [9.707, 5.974, 10.62], [10.816, 1.984, 2.662], [6.644, 9.702, 3.285], [2.91, 9.931, 0.747], [7.499, 1.515, 9.497], [4.802, 9.97, 9.658], [4.51, 0.382, 7.529]], "Si": [[5.898, 9.117, 10.584], [7.428, 2.578, 8.313], [9.655, 3.027, 2.289], [7.916, 6.528, 5.691], [4.879, 6.002, 6.131], [8.805, 9.393, 10.016], [3.263, 7.812, 4.112], [1.759, 10.614, 1.665], [7.422, 6.232, 2.79], [9.691, 7.04, 0.808], [8.636, 0.901, 6.291], [5.821, 6.419, 8.952], [4.925, 2.148, 1.212], [6.953, 3.27, 3.201], [4.7, 9.872, 7.956], [7.747, 9.113, 7.299], [5.122, 3.849, 9.738], [5.584, 8.652, 2.628]]}}, "run_times": ["melt and quench on the learned potential PET-MAD-S 1.6 (with VASP's single points, to correct its pressure), 6 runs (97 to 103 atoms): 6,272 to 8,797 s each on 4 vCPUs (AMD EPYC).", "r²SCAN+rVV10 relaxation in VASP, 6 runs (97 to 103 atoms): 492 to 1,866 s each on 16 vCPUs (AMD EPYC).", "r²SCAN response to a field in VASP, 4 runs (97 to 103 atoms): 1,093 to 3,290 s each on 16 vCPUs (AMD EPYC, Intel Xeon).", "r²SCAN+rVV10 force constants in VASP, 4 runs (97 to 103 atoms): 1,293 to 1,728 s each on 16 vCPUs (AMD EPYC).", "r²SCAN+rVV10 elastic constants in VASP, 6 runs (97 to 103 atoms): 1,619 to 4,148 s each on 16 vCPUs (AMD EPYC).", "HSE06 levels in VASP, 4 runs (97 to 103 atoms): 174 to 272 s each on 16 vCPUs (AMD EPYC, Intel Xeon).", "r²SCAN optical spectrum in VASP, 4 runs (97 to 103 atoms): 524 to 969 s each on 16 vCPUs (AMD EPYC).", "r²SCAN response to a field in VASP (again, by damped steps, as the Born charges had missed their sum rule), 2 runs (97 to 99 atoms): 1,664 to 2,265 s each on 16 vCPUs (AMD EPYC, Intel Xeon)."]}